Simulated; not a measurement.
{"formula": "Li4TaNb3O12", "space_group": "R3", "property": "elastic stiffness", "method": {"name": "r²SCAN, from the stresses under strains of about 1% with the atoms relaxed, at 0 K", "program": "dft", "known_error": "In our tests of r²SCAN on semiconductors and insulators without moments, the bulk modulus was typically 6% from the measured one (167 crystals), and the shear modulus 4%, mostly too high (57)."}, "notes": ["The constants are the independent ones, in Voigt's notation, with x along a and y in the plane of a and b.", "The first three moduli are a polycrystal's, as Hill's means of Reuss's and Voigt's bounds, and they give the sound speeds and the Debye temperature. The hydrostatic bulk modulus is a single crystal's, in the limit of zero pressure. The minimum conductivity is Cahill's estimate of what vibrations alone would carry in the same solid fully disordered, at high temperature, and isn't the crystal's.", "An elastically stable crystal can still have unstable vibrations.", "The values leave out spin–orbit coupling.", "The remaining notes are on the crystal's structure and ground state.", "In a wide-gap oxide of Ti, V, Nb, Ta, Mo or W, the gap in r²SCAN is typically 0 to 15% below the measured edge of absorption, by our tests."], "structure": {"cell": {"a": 5.137, "c": 27.725}, "sites": [["Li", "3a", 0, 0, 0], ["Li", "3a", 0, 0, 0.248], ["Li", "3a", 0, 0, 0.4984], ["Li", "3a", 0, 0, 0.7486], ["Ta", "3a", 0, 0, 0.3573], ["Nb", "3a", 0, 0, 0.1076], ["Nb", "3a", 0, 0, 0.6077], ["Nb", "3a", 0, 0, 0.8577], ["O", "9b", 0.0099, 0.3783, 0.4732], ["O", "9b", 0.0105, 0.6318, 0.723], ["O", "9b", 0.0101, 0.6316, 0.2232], ["O", "9b", 0.0108, 0.3799, 0.9732]], "relaxed_in": "r²SCAN", "starting_structure": "an ordered model of a disordered alloy, made by putting other elements into a structure from the Materials Project or the Crystallography Open Database and relaxing it with the learned potential PET-OMat"}, "values": {"bulk_modulus_GPa": 121, "shear_modulus_GPa": 72.4, "young_modulus_GPa": 181, "poisson_ratio": 0.25, "elastically_stable": true, "elastic_constants_GPa": {"C11": 214, "C12": 61.1, "C13": 72.3, "C33": 251, "C44": 66.0, "C14": -8.1, "C15": -0.3}, "density_g_per_cm3": 5.34, "hydrostatic_bulk_modulus_GPa": 120, "bulk_modulus_bounds_GPa": [120, 121], "shear_modulus_bounds_GPa": [71.7, 73.2], "universal_anisotropy_index": 0.11, "bulk_over_shear_modulus": 1.66, "young_moduli_along_x_y_z_GPa": [183, 183, 213], "linear_compressibilities_along_x_y_z_per_TPa": [3.05, 3.05, 2.23], "longitudinal_sound_speed_km_per_s": 6.38, "transverse_sound_speed_km_per_s": 3.68, "mean_sound_speed_km_per_s": 4.09, "debye_temperature_K": 555, "minimum_lattice_thermal_conductivity_W_per_m_K": 1.6}, "ground_state": {"method": "r²SCAN", "program": "dft", "energy_above_hull_meV_per_atom": 1, "magnetic_order": "none"}, "run_times": {"this_property": ["r²SCAN relaxation in a fixed cell for the elastic constants, 5 runs (20 atoms, 108 k-points): from 14 s (5 steps) to 42 s (7 steps) on 16 vCPUs (AMD EPYC), summing to 2.8 min."]}}